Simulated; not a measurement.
{"formula": "ZrCu3Zn2", "space_group": "P6_3/mmc", "property": "plasma frequency and Fermi velocity", "method": {"name": "r²SCAN", "program": "The DFT code and BoltzTraP2 26.3.1", "known_error": "In our tests on 28 metals, its plasma frequencies missed the measured ones by 13% in the median and were mostly too high, most of all in the magnets Fe and FeSn, at 1.7 and 2.6 times the measured."}, "notes": ["BoltzTraP2 interpolated the bands from 260 irreducible k-points. The sums over the Fermi surface are at 300 K, without spin–orbit coupling. The plasma frequency is Drude's, unscreened. All electrons are taken to have one mean free path λ, which isn't calculated. Correlations that make electrons heavier are left out."], "values": {"plasma_frequency_eV": 3.99, "rms_fermi_velocity_1e5_m_per_s": 4.35, "resistivity_times_mean_free_path_1e-16_ohm_m2": 14.7, "lowest_plasma_frequency_eV": 3.64, "highest_plasma_frequency_eV": 4.16, "resistivity_times_mean_free_path_along_best_axis_1e-16_ohm_m2": 13.6, "resistivity_times_mean_free_path_along_worst_axis_1e-16_ohm_m2": 17.5}, "structure": {"cell": {"a": 4.134, "c": 11.541}, "sites": [["Zr", "2b", 0, 0, 0.25], ["Cu", "2a", 0, 0, 0], ["Cu", "4f", "1/3", "2/3", 0.137], ["Zn", "4f", "1/3", "2/3", 0.5802]], "relaxed_in": "r²SCAN", "starting_structure": "a calculated one from the Alexandria database"}, "ground_state": {"method": "r²SCAN", "program": "dft", "energy_above_hull_meV_per_atom": 38, "magnetic_order": "none"}, "notes_on_the_results": {"notes": ["The plasma frequency is 4.16 eV in the ab plane and 3.64 along c, with a root mean square of 3.99. On their own k-mesh, these sums have 0.46 states per eV and atom at the Fermi level.", "The resistivity times λ is 13.6 × 10⁻¹⁶ Ω m² in the ab plane and 17.5 along c, with a harmonic mean of 14.7."]}, "run_times": {"this_property": ["r²SCAN single point with band energies (12 atoms, 400 k-points, bands at 48 k-points): 30 s on 4 vCPUs (Intel Xeon).", "r²SCAN single point with band energies, 4 runs (12 atoms, 400 k-points): from 22 s (bands at 120 k-points) to 35 s (bands at 320 k-points) on 16 vCPUs (Intel Xeon), summing to 1.8 min.", "BoltzTraP2, band interpolation and Boltzmann transport, 3 runs (12 atoms, 9 bands): from 5 s (48 irreducible k-points) to 6 s (260 irreducible k-points) on 4 vCPUs (AMD EPYC), summing to 16 s.", "Together these used 32 vCPU-minutes."]}}